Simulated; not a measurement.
{"formula": "Sm2MnGa6", "space_group": "Fm-3m", "property": "phonon spectrum", "method": {"name": "harmonic phonons by finite displacements in r²SCAN", "program": "Our DFT code for the forces and phonopy 4.13 for the interpolation, with our own scripts for the force constants and sums", "known_error": "In our tests on crystals that r²SCAN makes magnetic metals, the highest optical frequency at Γ, without any longitudinal shift, was typically 4% from the measured one and at worst 19% (12 crystals), but it gave a stable ferromagnet (hcp Co) a large imaginary mode in two programs."}, "notes": ["The force constants are from frozen waves at 3 distinct wavevectors, on a superlattice that is at least 12 Å across.", "The electrons are smeared by 0.15 eV, which weakens any anomaly that comes from the Fermi surface.", "The sums over the modes are given whether or not the crystal survives to each temperature, and leave out anharmonicity, thermal expansion, the electrons' part and the spins' part.", "The sums also lack the part of the 4f electrons that are held in the core.", "The k-points can move a metal's low modes far: in our tests a denser mesh raised one by half in one metal, and made a large imaginary one real in another.", "An instability that the Fermi surface causes between the calculated wavevectors could be missed, as could a weak one to a uniform strain.", "The Debye temperature is that of a Debye spectrum with the same mean frequency, and can lie far from the usual one, which rests on the sound waves.", "The dispersion's lines are in the reciprocal axes of the conventional cell, and run from Γ up to the wave that doubles the primitive cell. A point with * is interpolated, which is least sure for the lowest branches, and can make a real mode imaginary.", "Our tests of these vibrations against measurement had no crystal with a partly filled 4f shell in the core.", "The remaining notes are on the crystal's structure and ground state.", "Sm is calculated as trivalent, with its 4f electrons held in the core, so their moment and levels are left out. Its PAW file is pslibrary's, regenerated with an added f projector that was set by agreement with VASP.", "r²SCAN can give a metal moments that are too large, or that the real one lacks, and can choose the wrong order."], "values": {"has_imaginary_modes": false, "highest_frequency_cm-1": 271, "optical_frequencies_at_gamma_cm-1": [90, 90, 90, 118, 118, 118, 118, 118, 118, 132, 132, 132, 156, 156, 181, 181, 181, 183, 183, 183, 219, 253, 253, 253], "frequencies_at_zone_boundary_cm-1": {"X": [64, 64, 85, 85, 101, 111, 112, 112, 114, 116, 134, 134, 145, 146, 146, 162, 162, 166, 167, 168, 168, 175, 175, 228, 257, 257, 259], "L": [67, 67, 85, 85, 101, 101, 106, 112, 120, 126, 129, 129, 129, 129, 136, 152, 158, 158, 163, 177, 177, 192, 203, 203, 243, 243, 271]}, "dispersion_cm-1": {"(ζ, 0, 0)": {"ζ = 0": [0, 0, 0, 90, 90, 90, 118, 118, 118, 118, 118, 118, 132, 132, 132, 156, 156, 181, 181, 181, 183, 183, 183, 219, 253, 253, 253], "ζ = 1/2*": [40, 40, 80, 90, 90, 100, 112, 112, 115, 117, 127, 127, 137, 137, 139, 145, 158, 175, 175, 176, 180, 180, 198, 205, 254, 254, 258], "ζ = 1": [64, 64, 85, 85, 101, 111, 112, 112, 114, 116, 134, 134, 145, 146, 146, 162, 162, 166, 167, 168, 168, 175, 175, 228, 257, 257, 259]}, "(ζ, ζ, 0)": {"ζ = 0": [0, 0, 0, 90, 90, 90, 118, 118, 118, 118, 118, 118, 132, 132, 132, 156, 156, 181, 181, 181, 183, 183, 183, 219, 253, 253, 253], "ζ = 1/2*": [61, 66, 85, 87, 93, 101, 103, 120, 122, 123, 127, 130, 130, 134, 138, 150, 155, 168, 173, 173, 178, 186, 197, 204, 244, 255, 265], "ζ = 1": [64, 64, 85, 85, 101, 111, 112, 112, 114, 116, 134, 134, 145, 146, 146, 162, 162, 166, 167, 168, 168, 175, 175, 228, 257, 257, 259]}, "(ζ, ζ, ζ)": {"ζ = 0": [0, 0, 0, 90, 90, 90, 118, 118, 118, 118, 118, 118, 132, 132, 132, 156, 156, 181, 181, 181, 183, 183, 183, 219, 253, 253, 253], "ζ = 1/4*": [44, 44, 66, 88, 88, 98, 109, 109, 119, 120, 120, 124, 134, 135, 135, 156, 156, 170, 175, 181, 181, 191, 191, 203, 249, 249, 264], "ζ = 1/2": [67, 67, 85, 85, 101, 101, 106, 112, 120, 126, 129, 129, 129, 129, 136, 152, 158, 158, 163, 177, 177, 192, 203, 203, 243, 243, 271]}}, "density_of_states": {"bin_width_cm-1": 20, "percent_of_modes": [0, 1, 2, 5, 12, 13, 20, 11, 15, 7, 4, 0, 8, 3]}, "mean_frequency_cm-1": 147, "mean_frequency_by_element_cm-1": {"Sm": 108, "Mn": 202, "Ga": 151}, "debye_temperature_of_the_mean_frequency_K": 282, "widest_gap_cm-1": 15, "branch_groups": [{"branches": 24, "range_cm-1": [0, 228], "kinetic_energy_percent": {"Ga": 70, "Sm": 25}}, {"branches": 3, "range_cm-1": [243, 271], "kinetic_energy_percent": {"Mn": 57, "Ga": 43}}], "zero_point_energy_meV_per_atom": 27.3, "vibrational_free_energy_meV_per_atom": {"50 K": 27, "100 K": 23, "200 K": 2, "298 K": -30, "600 K": -172, "1000 K": -420}, "vibrational_entropy_J_per_K_mol_atoms": {"50 K": 3.6, "100 K": 12.6, "200 K": 26.6, "298 K": 35.9, "600 K": 52.9, "1000 K": 65.6}, "isochoric_heat_capacity_J_per_K_mol_atoms": {"50 K": 8.2, "100 K": 17.3, "200 K": 22.5, "298 K": 23.8, "600 K": 24.7, "1000 K": 24.8}, "isochoric_specific_heat_at_298_K_J_per_g_K": 0.277, "mean_on_site_force_constant_N_per_m": {"Sm": 114, "Mn": 147, "Ga": 102}, "rms_displacement_along_one_axis_at_298_K_Å": {"Sm": 0.079, "Mn": 0.081, "Ga": 0.086}, "rms_displacement_along_one_axis_at_0_K_Å": {"Sm": 0.034, "Mn": 0.043, "Ga": 0.043}}, "structure": {"cell": {"a": 8.806}, "sites": [["Sm", "8c", 0.25, 0.25, 0.25], ["Mn", "4a", 0, 0, 0], ["Ga", "24e", 0.2842, 0, 0]], "relaxed_in": "r²SCAN", "starting_structure": "a calculated one from the Materials Project"}, "ground_state": {"method": "r²SCAN", "program": "our DFT code", "energy_above_hull_meV_per_atom": 0, "magnetic_order_without_4f_moments": "ferromagnetic"}, "notes_on_the_results": {"notes": ["The zone's boundary is listed only where a wave doubles the cell. The softest mode there has 56% of its kinetic energy on Ga, 34% on Sm and 10% on Mn, and moves the atoms mostly across the wavevector. Mn moves furthest.", "The forces are those of its calculated ferromagnetic order at 0 K."]}, "run_times": {"this_property": ["Our DFT code, r²SCAN single point (9 atoms, 8×8×8 k-mesh, spin-polarised): 16 s on 4 vCPUs (AMD EPYC).", "Our DFT code, r²SCAN single point, 11 runs (spin-polarised): from 64 s (9 atoms, 8×8×8 k-mesh) to 4.7 min (18 atoms, 256 k-points) on 16 vCPUs (Intel Xeon), summing to 35 min.", "phonopy, phonon spectrum and thermal properties from given force constants (9 atoms): 1 s on 4 vCPUs (AMD EPYC).", "phonopy, phonon density of states from given force constants (9 atoms): 1 s on 4 vCPUs (AMD EPYC).", "phonopy, phonon dispersion from given force constants (9 atoms): 2 s on 4 vCPUs (AMD EPYC).", "Together these used 9.5 vCPU-hours."]}}